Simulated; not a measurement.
{"formula": "MoBr3", "space_group": "P6_3/mcm", "property": "dielectric response", "method": {"name": "r²SCAN+U+rVV10 (U = 2.7 eV on Mo) finite displacements for the vibrations and the Born charges, by forces and Berry phases, and HSE06 perturbation theory for the electronic permittivity, at 0 K, in its magnetic order", "program": "dft", "known_error": "In our tests of this method on magnetic insulators in which HSE06 gave a value, most of them with a U, the electronic permittivity was typically 5% from the measured one (12 crystals, whose mean errors reached 10%), and the static one typically 7% (15, many measured at room temperature, whose mean errors reached 21%), but no tested crystal was made of layers or chains or had a moment on a 4d or 5d metal."}, "notes": ["Perturbation theory here doesn't take r²SCAN with spin, so the electronic permittivity is HSE06's, on the same structure.", "The indices and the reflectance, at normal incidence, hold well below the gap and above the vibrations, and the polarisability is by Clausius and Mossotti's relation. A single permittivity is a mean over directions, and the single index and the reflectance follow from the mean electronic permittivity. The principal indices are listed lowest first, and the birefringence is their spread.", "Tensors have x along a and y in the plane of a and b, and a Born tensor is that of the atom at its site's listed position, with a row for each direction of the field.", "The listed frequencies are harmonic, at Γ and transverse, with each degenerate set given once. Stability away from Γ wasn't calculated.", "The remaining notes are on the crystal's structure and ground state.", "A real form can lie above another if it is made at high pressure or temperature. DFT can also misrank two forms, as r²SCAN puts rutile above anatase, and hcp Co above bcc.", "r²SCAN+U+rVV10 can choose the wrong magnetic order, or give one to a crystal that really has none."], "caution": "The crystal's structure or ground state is in some doubt; see the notes after the results.", "values": {"static_permittivity": 5.17, "electronic_permittivity": 4.26, "ionic_permittivity": 0.9, "refractive_index": 2.06, "principal_refractive_indices": [1.895, 1.895, 2.369], "birefringence": 0.474, "reflectance_below_the_gap": 0.121, "electronic_polarisability_Å3_per_formula_unit": 14.9, "static_permittivity_tensor": [[3.95, 0, 0], [0, 3.95, 0], [0, 0, 7.6]], "electronic_permittivity_tensor": [[3.59, 0, 0], [0, 3.59, 0], [0, 0, 5.61]], "born_charges_e": [{"site": "Mo", "mean": 2.45, "tensor": [[1.79, 0, 0], [0, 1.79, 0], [0, 0, 3.78]]}, {"site": "Br", "mean": -0.82, "tensor": [[-1.05, 0, 0], [0, -0.15, 0], [0, 0, -1.26]]}], "infrared_active_frequencies_cm-1": [103, 208, 251], "permittivity_that_each_adds": [0.0, 0.66, 0.24], "other_optical_frequencies_cm-1": [51, 78, 82, 86, 120, 134, 159, 179, 189, 198, 259], "highest_polar_longitudinal_frequency_cm-1": 263}, "structure": {"cell": {"a": 6.557, "c": 6.422}, "sites": [["Mo", "2b", 0, 0, 0], ["Br", "6g", 0.3158, 0, 0.25]], "relaxed_in": "r²SCAN+U+rVV10 (U = 2.7 eV on Mo)", "starting_structure": "a calculated one from the Materials Project"}, "ground_state": {"method": "r²SCAN+U+rVV10", "program": "dft", "energy_above_hull_meV_per_atom": 31, "magnetic_order": "antiferromagnetic"}, "notes_on_the_results": {"notes": ["Of the 0.90 that the ions add to the mean permittivity, 0.66 comes from the vibration at 208 cm⁻¹ (kinetic energy 71% Mo and 29% Br) and 0.24 from that at 251 cm⁻¹ (59% Mo and 41% Br). The polar vibrations' mean frequency, weighted by what each adds and taken over inverse squares, is 217 cm⁻¹.", "The lowest optical vibration's kinetic energy is 100% Br, and the highest one's 66% Mo and 34% Br.", "The structure's symmetry forbids piezoelectricity.", "For comparison, the crystal was relaxed again and calculated wholly in PBEsol, with a U of 4.38 eV on Mo, without dispersion forces. Its volume there is 8.0% larger. Its gap on the k-mesh is then 3.01 eV. That gives a mean electronic permittivity of 3.85 and a static one of 4.53, with the lowest vibration at 22 cm⁻¹. That relaxation, and any run in PBEsol with phonons or Berry phases, count in this record's times, but not in its values.", "The remaining notes are on the crystal's structure and ground state.", "The crystal's relaxation moved far from the starting structure.", "The crystal lies 31 meV per atom above another structure of this formula, one built by analogy with a form of CrBr₃, in space group R-3.", "A U works against bonds between atoms of Mo or W, and favours moments in their place. In this crystal, atoms of Mo or W have moments, and their polyhedra share edges or faces. Not all such neighbours really bond. But if these do, their moments, their couplings and the gap may be false, and a form with shorter bonds may be more stable.", "The gap in r²SCAN+U+rVV10 may be too narrow, but a U on Mo or W can also open a gap in a crystal that is really a metal."]}, "run_times": {"this_property": ["r²SCAN+U+rVV10 finite-difference Γ-point phonons with their ground state (8 atoms, 4×4×4 k-mesh, spin-polarised): 54 s on 16 vCPUs (Intel Xeon).", "r²SCAN+U+rVV10 single point with Berry-phase polarisation, 4 runs (8 atoms, 4×4×4 k-mesh, spin-polarised): 16 to 32 s each on 4 vCPUs (Intel Xeon), summing to 1.8 min.", "r²SCAN+U+rVV10 single point with Berry-phase polarisation (8 atoms, 4×4×4 k-mesh, spin-polarised): 15 s on 16 vCPUs (Intel Xeon).", "HSE06 single point (8 atoms, 3×3×3 k-mesh, spin-polarised): 12 s on 16 vCPUs (Intel Xeon).", "HSE06 DFPT permittivity and Born charges with their ground state (8 atoms, 3×3×3 k-mesh, further k-points of its own for the field's response, spin-polarised): 3.4 min on 32 vCPUs (Intel Xeon).", "PBEsol+U single point (8 atoms, 4×4×4 k-mesh, spin-polarised): 8 s on 4 vCPUs (AMD EPYC).", "PBEsol+U relaxation (8 atoms, 4×4×4 k-mesh, spin-polarised, 7 steps): 18 s on 4 vCPUs (AMD EPYC).", "PBEsol+U relaxation (8 atoms, 6×6×6 k-mesh, spin-polarised, 2 steps): 8 s on 16 vCPUs (AMD EPYC).", "PBEsol+U single point with band energies, 4 runs (8 atoms, 6×6×6 k-mesh, spin-polarised): from 22 s (bands at 7 k-points) to 28 s (bands at 31 k-points) on 4 vCPUs (AMD EPYC), summing to 1.8 min.", "PBEsol+U DFPT Γ-point phonons, permittivity and Born charges with their ground state (8 atoms, 4×4×4 k-mesh, further k-points of its own for the field's response, spin-polarised): 31 s on 16 vCPUs (Intel Xeon).", "Together these used 2.6 vCPU-hours."]}}